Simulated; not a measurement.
{"formula": "Sr2CaTaO6", "space_group": "P2_1/c", "property": "Bader charges", "method": {"name": "r²SCAN, with Bader's analysis of the density", "program": "our DFT code", "known_error": "In our tests on over 100 crystals, our DFT code's and VASP's mean charges of an element differed by 0.01 e in the median, and by about 0.3 e at most, in perchlorates, where our DFT code's match a calculation with all the electrons."}, "notes": ["Sites are numbered by element in the order of the structure's list, and are given only where an element's atoms differ by 0.05 e or more.", "A Bader charge is not an oxidation state: in a salt it's usually smaller, and in an alloy it also counts how the atoms share the space.", "Our own script averages the atoms' charges, and gives any maximum of the density on a bond between two like atoms of a non-metal or metalloid to those atoms.", "Electrons between the atoms, as in an electride, count as an atom's unless the density has a maximum there.", "The values leave out spin–orbit coupling.", "The remaining notes are on the crystal's structure and ground state.", "r²SCAN can give a metal moments that are too large, or that the real one lacks, and can choose the wrong order."], "caution": "The crystal's structure or ground state is in some doubt; see the notes after the results.", "values": {"mean_charges_e": {"Sr": 1.63, "Ca": 1.57, "Ta": 2.99, "O": -1.3}, "charges_of_unlike_sites_e": {"O1": -1.35, "O2": -1.28, "O3": -1.28}, "mean_basin_volumes_Å3": {"Sr": 16.8, "Ca": 11.2, "Ta": 8.9, "O": 15.0}}, "structure": {"cell": {"a": 5.807, "b": 5.98, "c": 10.072, "beta": 124.85}, "sites": [["Sr", "4e", 0.2315, 0.0479, 0.7459], ["Ca", "2a", 0, 0, 0], ["Ta", "2d", 0.5, 0, 0.5], ["O", "4e", 0.1834, 0.1902, 0.4568], ["O", "4e", 0.2594, 0.7308, 0.4461], ["O", "4e", 0.3623, 0.0336, 0.2696]], "relaxed_in": "r²SCAN", "starting_structure": "a calculated one from the Alexandria database"}, "ground_state": {"method": "r²SCAN", "program": "our DFT code", "energy_above_hull_meV_per_atom": 89, "magnetic_order": "ferromagnetic", "kind_of_order_is_decided_in_this_method": false}, "notes_on_the_results": {"notes": ["The remaining notes are on the crystal's structure and ground state.", "The magnetic order is undecided, since the lowest states are too close to rank with confidence.", "The crystal's carriers and moments are those of holes in its anions' p bands. A functional without exact exchange spreads such holes too far, and so can a hybrid on the same symmetric structure. A real crystal would probably trap them, on single anions or in bonds between two, and not be a magnetic metal."]}, "run_times": {"this_property": ["Our DFT code, r²SCAN single point with Bader charges (20 atoms, 336 k-points, spin-polarised): 76 s on 16 vCPUs (AMD EPYC)."]}}